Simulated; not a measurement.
{"formula": "Sr3Al4O9", "space_group": "P-1", "property": "large polarons", "method": {"name": "r²SCAN, by Fröhlich's model and Feynman's solution of it, from the band masses, the Born charges and the vibrations at Γ", "program": "dft", "known_error": "In our tests on six simple semiconductors and halides, the electrons' coupling lay within 20% of the value that follows from measurements in five (listed by Devreese, arXiv:cond-mat/0004497) and was half of it in CuCl (whose measured phonon we took from memory), and holes, edges of d or f bands and compounds of Pb, Bi or Po weren't tested."}, "notes": ["Masses are in electron masses, at the polar phonons' energy from each band edge, and α is the Fröhlich coupling. The model leaves out short-range forces, which can trap a carrier whatever its α.", "Here k is in the reciprocal vectors of the cell that is given.", "The remaining notes are on the crystal's structure and ground state.", "The gap in r²SCAN is typically 20 to 30% too narrow, by our tests."], "values": {"electron_frohlich_coupling": 2.64, "electron_polaron_binding_meV": 145, "electron_polaron_mass_m_e": 0.76, "hole_frohlich_coupling": 11.6, "hole_polaron_binding_meV": null, "hole_polaron_mass_m_e": null, "mean_longitudinal_polar_phonon_meV": 53}, "structure": {"cell": {"a": 6.631, "b": 7.902, "c": 9.542, "alpha": 84.87, "beta": 73.1, "gamma": 73.84}, "sites": [["Sr", "2i", 0.0526, 0.0564, 0.1901], ["Sr", "2i", 0.1812, 0.5686, 0.1693], ["Sr", "2i", 0.3081, 0.2129, 0.4568], ["Al", "2i", 0.2556, 0.7386, 0.4395], ["Al", "2i", 0.3306, 0.5546, 0.7354], ["Al", "2i", 0.3986, 0.1757, 0.8008], ["Al", "2i", 0.4335, 0.8121, 0.9189], ["O", "2i", 0.0265, 0.8097, 0.3748], ["O", "2i", 0.2056, 0.7211, 0.6301], ["O", "2i", 0.2137, 0.3771, 0.7786], ["O", "2i", 0.2586, 0.0194, 0.8881], ["O", "2i", 0.297, 0.6557, 0.901], ["O", "2i", 0.3024, 0.2384, 0.1959], ["O", "2i", 0.3904, 0.5237, 0.3621], ["O", "2i", 0.4152, 0.8036, 0.1064], ["O", "2i", 0.4347, 0.8818, 0.3816]], "relaxed_in": "r²SCAN", "starting_structure": "a guess, made by putting other elements into another crystal's structure, and relaxing or resizing it with learned potentials"}, "ground_state": {"method": "r²SCAN", "program": "dft", "energy_above_hull_meV_per_atom": 0, "magnetic_order": "none"}, "notes_on_the_results": {"notes": ["ε∞ is 2.81 and ε₀ is 8.29, and 1/ε∞ − 1/ε₀, as a mean over directions, is 0.235. The longitudinal polar modes that screen most lie between 20 and 111 meV. One mean stands for them only roughly.", "Electrons, at Γ: the conductivity mass is 0.45, and α uses ⟨√m⟩² = 0.44. Summed over the polar modes, α is 2.64, and with a mean phonon of 53 meV the length √(ħ/2mω) is 12.8 Å. The polaron is bound by 145 meV, and its mass is 0.76.", "Holes, at a point near k = (0.53, 0.33, −0.15): the conductivity mass is 9.9, and α uses ⟨√m⟩² = 8.5. Summed over the polar modes, α is 11.57, and with a mean phonon of 53 meV the length √(ħ/2mω) is 2.9 Å. The polaron is bound by 909 meV, and its mass is 2400. By direction and band, the masses run from about 5.3 to 17 or more, so one mass stands for them only roughly. The polaron's binding and mass count as no value, since so strongly coupled a carrier may well trap itself and hop, which a large polaron's model doesn't describe. Many carriers would lie further from the edge than the band was followed, so the conductivity mass and the polaron's mass are rough.", "Each band within 0.12 eV of an edge is calculated out to 0.4 Å⁻¹ from it, and interpolated smoothly between the calculated directions. The conductivity mass is from the carriers' mean squared speed in those bands, by Boltzmann's weights. Their kT is set to two fifths of the phonons' energy, so that a parabolic band's current would be carried at that energy.", "For the coupling and the range of masses, a band is taken as a parabola in each direction, which understates α and the polaron's mass where it flattens further out. Where it doesn't reach the phonons' energy, the parabola is fitted where it comes nearest to that, and is rough. In the coupling, a split-off band counts by its Boltzmann factor at 300 K, or is left out if it's over 0.04 eV away and flat in some direction. A polaron's mass is the conductivity mass times the factor that Feynman's whole solution gives for the ellipsoid that best fits its band."]}, "run_times": {"this_property": ["r²SCAN DFPT Γ-point phonons, permittivity and Born charges with their ground state (32 atoms, 24 k-points, further k-points of its own for the field's response): 90 s on 16 vCPUs (AMD EPYC).", "r²SCAN single point with band energies, 3 runs (32 atoms, 24 k-points): from 9 s (bands at 1 k-point) to 36 s (bands at 393 k-points) on 16 vCPUs (AMD EPYC), summing to 69 s.", "Together these used 42 vCPU-minutes."]}}